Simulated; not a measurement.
{"formula": "Cr2Ni9Sn", "space_group": "P4/mmm", "property": "orbital make-up of the electronic states", "method": {"name": "r²SCAN, with Löwdin's projections of the states", "program": "our DFT code", "known_error": "In our tests on 61 crystals, our DFT code and VASP agreed within 0.05 eV on a centre and 1 point on a share nine times in ten, but another choice of orbitals often changes a share by 10 to 60% of itself, and typically moves a centre by 0.1 eV, or by 0.3 for an early metal's d and 0.7 for a metal's p."}, "notes": ["Our DFT code projects the states on free atoms' orbitals, made orthogonal by Löwdin's method, and our own script averages over energy, so counts and shares are approximate.", "A shell's centre is the mean energy of the middle 80% of its filled states, over all its element's atoms, and its marks are the means around their 10% and 90% points. Its count includes its share of the bonds, so a formally empty shell has one too.", "Energies are from the Fermi level, and states are counted down to −12 eV, or −17 for Cr 3d, Sn 5s and Sn 5p. A shell may have gaps between its marks, so its centre is a mean and needn't be a level. Weight in a distant band can pull a mark far out, and the centre too.", "Densities of states are of both spins, and are converged to about 5%, except beside narrow peaks and in dips. Those at the Fermi level are averaged over about 0.1 eV, so beside a steep edge they take in its tail.", "The rest of the states lies in shells that aren't named, such as most elements' outer s, or in no orbital, as between the atoms. Most metals' empty p shells aren't projected on, so their neighbours' counts and shares take in part of that weight.", "These states are calculated without spin–orbit coupling, which would split Sn 5p.", "The remaining notes are on the crystal's structure and ground state.", "r²SCAN puts the magnetic metals Cr, Fe and Co too low in energy beside many of their compounds, so one that has been made can seem unstable, most of all where that element is among its competing phases.", "r²SCAN can give a metal moments that are too large, or that the real one lacks, and can choose the wrong order."], "structure": {"cell": {"a": 3.589, "c": 10.715}, "sites": [["Cr", "2g", 0, 0, 0.3387], ["Ni", "1c", 0.5, 0.5, 0], ["Ni", "2e", 0, 0.5, 0.5], ["Ni", "2h", 0.5, 0.5, 0.3385], ["Ni", "4i", 0, 0.5, 0.1782], ["Sn", "1a", 0, 0, 0]], "relaxed_in": "r²SCAN", "starting_structure": "a calculated one from the Alexandria database"}, "values": {"filled_shells": {"Cr 3d": {"electrons_per_atom": 5.1, "centre_eV": -2.39, "lower_mark_eV": -4.5, "upper_mark_eV": -0.4}, "Ni 3d": {"electrons_per_atom": 8.9, "centre_eV": -2.01, "lower_mark_eV": -3.8, "upper_mark_eV": -0.6}, "Sn 5s": {"electrons_per_atom": 1.4, "centre_eV": -8.74, "lower_mark_eV": -11.0, "upper_mark_eV": -3.3}, "Sn 5p": {"electrons_per_atom": 3.0, "centre_eV": -4.7, "lower_mark_eV": -7.4, "upper_mark_eV": -1.9}}, "states_at_the_fermi_level_per_eV_per_atom": 0.97, "mean_states_per_eV_per_atom_in_ranges_from_the_fermi_level": {"−1.5 to 0 eV": 1.9, "−0.3 to 0 eV": 1.4, "0 to 0.3 eV": 0.71, "0 to 1.5 eV": 0.61}, "shares_at_the_fermi_level_percent": {"Ni 3d": 72, "Cr 3d": 22, "Sn 5p": 2, "the rest": 4}, "states_at_the_fermi_level_per_eV_per_atom_of_its_element": {"Cr 3d": 1.28, "Ni 3d": 0.93, "Sn 5s": 0.032, "Sn 5p": 0.19}}, "ground_state": {"method": "r²SCAN", "program": "our DFT code", "energy_above_hull_meV_per_atom": 30, "magnetic_order": "ferromagnetic"}, "notes_on_the_results": {"notes": ["Within 1.5 eV of the Fermi level the density of states, per eV and atom and averaged over about 0.1 eV, is highest (2.72) at −1.35 eV. Within 1.5 eV of the Fermi level it is lowest (0.37) at +1.05 eV."]}, "run_times": {"this_property": ["Our DFT code, r²SCAN single point with density of states (12 atoms, 400 k-points, 1,944-point k-mesh for the density of states, spin-polarised): 70 s on 16 vCPUs (AMD EPYC)."]}}